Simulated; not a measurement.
{"formula": "CoPtS4", "space_group": "P2/m", "property": "one free layer's structure and bands, and the energy to peel it off the crystal", "method": {"name": "r²SCAN+rVV10", "program": "dft", "known_error": "Layers with moments or a Hubbard U are all but untested against measurement, and in our tests of r²SCAN+rVV10 on others its exfoliation energies lay within the wide scatter of measurements for three crystals and 35% under the one measurement for a fourth, and of gapless layers only graphene has been compared, whose work function it put 0.3 eV too low."}, "notes": ["Energies are for each Å² that the layer has in the crystal.", "The layer's values leave out spin–orbit coupling.", "r²SCAN can give a metal moments that the real one lacks, so the layer's may be false, and so may the bands that it has with them.", "The shortest contact between the crystal's layers is S–S.", "The layer was relaxed with about 14 Å of vacuum between its images, keeping its symmetry, and wasn't tested for distortions or unstable vibrations. Its cell is converged to about 0.3% by its stress, with any steps made between relaxations in fixed cells.", "The space group and the ground state are the bulk crystal's, as are the sizes of the errors in the later notes, though their warnings about the method hold for the layer too."], "caution": "Some of these results are doubtful; see the notes after them.", "values": {"exfoliation_energy_meV_per_Å2": 46.9, "exfoliation_energy_meV_per_atom": 161, "layer_band_gap_eV": 0.0, "layer_states_at_fermi_level_per_eV_per_atom": 0.78, "layer_gap_of_one_spin_eV": 1.59, "layer_work_function_eV": 6.34, "layer_magnetic_order": "ferromagnetic", "layer_net_moment_μB_per_formula_unit": 1.0, "layer_thickness_between_outermost_nuclei_Å": 2.54, "layer_strain_when_freed_percent": {"least": -2.1, "greatest": -2.0}, "layer_spacing_in_the_crystal_Å": 4.75, "shortest_contact_between_layers_Å": 3.03}, "structure": {"free_layer": {"layer_group_in_its_standard_setting": "p2/m11", "cell": {"a": 3.374, "b": 5.862, "gamma": 90.0}, "columns": ["element", "x", "y", "height_Å", "moment_within_its_sphere_μB"], "atoms": [["Co", 0.0, 0.0, 0.0, 0.43], ["Pt", 0.5, 0.5, 0.0, 0.01], ["S", 0.0, 0.3176, -1.272, 0.09], ["S", 0.5, 0.8483, -1.22, 0.1], ["S", 0.5, 0.1517, 1.22, 0.1], ["S", 0.0, 0.6824, 1.272, 0.09]], "relaxed_in": "r²SCAN+rVV10"}, "bulk_crystal": {"cell": {"a": 4.75, "b": 3.446, "c": 5.982, "beta": 90.49}, "sites": [["Co", "1a", 0, 0, 0], ["Pt", "1f", 0, 0.5, 0.5], ["S", "2m", 0.2534, 0, 0.319], ["S", "2n", 0.2416, 0.5, 0.8504]], "relaxed_in": "r²SCAN+rVV10", "starting_structure": "a calculated one from the Alexandria database"}}, "ground_state": {"method": "r²SCAN+rVV10", "program": "dft", "energy_above_hull_meV_per_atom": 69, "magnetic_order": "none"}, "notes_on_the_results": {"notes": ["The layer is a half-metal, whose Fermi level lies in the gap of one spin.", "Unlike the crystal, the free layer has moments, from a start with parallel spins, which alone was tried."]}, "run_times": {"this_property": ["r²SCAN+rVV10 single point, 11 runs (6 atoms): from 10 s to 21 s (both of those: 2,240 k-points) on 16 vCPUs, summing to 2.8 min.", "r²SCAN+rVV10 single point (6 atoms, 160 k-points, cell with vacuum): 19 s on 4 vCPUs (AMD EPYC).", "r²SCAN+rVV10 relaxation in a fixed cell, 10 runs (6 atoms, 160 k-points, spin-polarised, cell with vacuum): from 11 s to 23 s (both of those: 4 steps) on 16 vCPUs (AMD EPYC), summing to 2.9 min.", "r²SCAN+rVV10 single point with band energies, 2 runs (6 atoms, 170 k-points, spin-polarised, cell with vacuum): 14 s (bands at 211 k-points) and 21 s (bands at 62 k-points) on 16 vCPUs.", "Together these used 1.7 vCPU-hours."]}}